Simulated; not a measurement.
{"formula": "Ti5Zn", "space_group": "Cmmm", "property": "plasma frequency and Fermi velocity", "method": {"name": "r²SCAN", "program": "The DFT code and BoltzTraP2 26.3.1", "known_error": "In our tests on 28 metals, its plasma frequencies missed the measured ones by 13% in the median and were mostly too high, most of all in the magnets Fe and FeSn, at 1.7 and 2.6 times the measured."}, "notes": ["BoltzTraP2 interpolated the bands from 188 irreducible k-points. The sums over the Fermi surface are at 300 K, without spin–orbit coupling. The plasma frequency is Drude's, unscreened. All electrons are taken to have one mean free path λ, which isn't calculated. Correlations that make electrons heavier are left out.", "These are the figures of the magnetic order that is given, and can change much with that order.", "The remaining notes are on the crystal's structure and ground state.", "r²SCAN can give a metal moments that are too large, or that the real one lacks, and can choose the wrong order."], "structure": {"cell": {"a": 4.077, "b": 11.905, "c": 4.14}, "sites": [["Ti", "2a", 0, 0, 0], ["Ti", "4i", 0, 0.3302, 0], ["Ti", "4j", 0, 0.1673, 0.5], ["Zn", "2c", 0.5, 0, 0.5]], "relaxed_in": "r²SCAN", "starting_structure": "a calculated one from the Alexandria database"}, "values": {"plasma_frequency_eV": 1.89, "rms_fermi_velocity_1e5_m_per_s": 1.98, "resistivity_times_mean_free_path_1e-16_ohm_m2": 29.3, "lowest_plasma_frequency_eV": 1.75, "highest_plasma_frequency_eV": 1.98, "resistivity_times_mean_free_path_along_best_axis_1e-16_ohm_m2": 27.6, "resistivity_times_mean_free_path_along_worst_axis_1e-16_ohm_m2": 32.2}, "ground_state": {"method": "r²SCAN", "program": "dft", "energy_above_hull_meV_per_atom": 23, "magnetic_order": "antiferromagnetic"}, "notes_on_the_results": {"notes": ["The plasma frequency is 1.98 eV along c, 1.92 along a and 1.75 along b, with a root mean square of 1.89. On their own k-mesh, these sums have 0.58 states per eV and atom at the Fermi level.", "The resistivity times λ is 27.6 × 10⁻¹⁶ Ω m² along a, 28.5 along c and 32.2 along b, with a harmonic mean of 29.3."]}, "run_times": {"this_property": ["r²SCAN single point with band energies, 3 runs (12 atoms, 432 k-points, spin-polarised): from 45 s (bands at 188 k-points) to 1.9 min (bands at 320 k-points) on 16 vCPUs (Intel Xeon), summing to 3.4 min.", "BoltzTraP2, band interpolation and Boltzmann transport, 2 runs (12 atoms, 18 bands): 5 s (76 irreducible k-points) and 6 s (188 irreducible k-points) on 4 vCPUs (Intel Xeon).", "Together these used 55 vCPU-minutes."]}}